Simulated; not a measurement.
{"formula": "ScAlCO", "space_group": "P6_3mc", "property": "Seebeck coefficient against doping and temperature", "of": {"carriers": "electrons"}, "method": {"name": "Boltzmann equation at a constant relaxation time, on HSE06's bands with spin–orbit coupling, as our own script fitted them to its levels and r²SCAN's", "program": "The DFT code and BoltzTraP2 26.3.1", "known_error": "In our only tests with gaps over 1 eV in r²SCAN, on three oxides and TiCoSb, whose gaps reach 2.2 eV, it fell short of all 14 measured coefficients, typically by a third. Our checks add no k-points between the lines that a note describes, so a value can occasionally be off by several times what they show, above all where many bands cross near an edge, as in a supercell."}, "notes": ["Each mass is that of one parabolic band with as many electrons and the same conductivity or Seebeck coefficient.", "The values without an axis are for grains of all orientations side by side.", "While one sign of carrier conducts, the coefficient depends on how the relaxation time changes with energy, and not on its length. The second set of values has scattering in proportion to the density of states, which in doped crystals missed measurements by more, nearly always falling short, and sometimes had the wrong sign.", "Doping only moves the Fermi level in the static crystal's bands, which is crude at 10²¹ per cm³. Phonon drag and polarons are left out, and whether the crystal can be so doped or so heated isn't calculated.", "The remaining notes are on the crystal's structure and ground state.", "The gap in r²SCAN is typically 20 to 30% too narrow, by our tests."], "values": {"net_doping_per_cm3": [1e+18, 1e+19, 1e+20, 1e+21], "seebeck_coefficient_microvolt_per_K": {"300 K": [-576, -378, -192, -70], "600 K": [-679, -481, -288, -124], "900 K": [-738, -539, -343, -162]}, "seebeck_coefficient_with_scattering_by_density_of_states_microvolt_per_K": {"300 K": [-521, -325, -143, -29], "600 K": [-614, -416, -224, -77], "900 K": [-675, -477, -282, -118]}, "seebeck_coefficient_by_axis_microvolt_per_K": {"a": {"300 K": [-577, -380, -194, -72], "600 K": [-682, -484, -291, -127], "900 K": [-741, -543, -346, -165]}, "c": {"300 K": [-560, -363, -175, -31], "600 K": [-639, -441, -245, -68], "900 K": [-682, -484, -287, -100]}}, "conductivity_over_relaxation_time_1e18_per_ohm_m_s": {"300 K": [0.047, 0.47, 4.6, 42], "600 K": [0.044, 0.44, 4.4, 41], "900 K": [0.042, 0.42, 4.2, 40]}, "conductivity_over_relaxation_time_by_axis_1e18_per_ohm_m_s": {"a": {"300 K": [0.064, 0.64, 6.4, 60], "600 K": [0.062, 0.62, 6.1, 59], "900 K": [0.059, 0.59, 5.9, 57]}, "c": {"300 K": [0.012, 0.12, 1.2, 7.0], "600 K": [0.0093, 0.093, 0.89, 5.8], "900 K": [0.007, 0.07, 0.68, 4.8]}}, "fermi_level_above_the_conduction_band_bottom_eV": {"300 K": [-0.11, -0.05, 0.03, 0.17], "600 K": [-0.27, -0.15, -0.03, 0.15], "900 K": [-0.46, -0.29, -0.1, 0.12]}, "conductivity_mass_in_electron_masses": {"300 K": [0.6, 0.6, 0.61, 0.66], "600 K": [0.64, 0.64, 0.64, 0.69], "900 K": [0.67, 0.67, 0.68, 0.71]}, "seebeck_mass_in_electron_masses": {"300 K": [1.9, 1.9, 1.9, 2.4], "600 K": [2.1, 2.1, 2.1, 2.4], "900 K": [2.2, 2.2, 2.2, 2.3]}, "highest_power_factor_over_relaxation_time_1e10_W_per_m_K2_s": {"300 K": 21, "600 K": 63, "900 K": 100}, "doping_at_that_power_factor_per_cm3": {"300 K": 1e+21, "600 K": 1e+21, "900 K": 1e+21}, "seebeck_coefficient_at_that_power_factor_microvolt_per_K": {"300 K": -70, "600 K": -124, "900 K": -162}, "with_a_coefficient_of_at_least_100_microvolt_per_K": {"highest_power_factor_over_relaxation_time_1e10_W_per_m_K2_s": {"300 K": 20}, "doping_at_that_power_factor_per_cm3": {"300 K": 4e+20}, "seebeck_coefficient_at_that_power_factor_microvolt_per_K": {"300 K": -100}}, "gap_of_these_bands_eV": 2.17}, "structure": {"cell": {"a": 3.245, "c": 10.177}, "sites": [["Sc", "2b", "1/3", "2/3", 0], ["Al", "2a", 0, 0, 0.2167], ["C", "2b", "1/3", "2/3", 0.6381], ["O", "2a", 0, 0, 0.3932]], "relaxed_in": "r²SCAN", "starting_structure": "a calculated one from the Materials Project"}, "ground_state": {"method": "r²SCAN", "program": "dft", "energy_above_hull_meV_per_atom": 0, "magnetic_order": "none"}, "notes_on_the_results": {"notes": ["The bands are r²SCAN's, corrected by a fit to HSE06's own levels at 62 k-points. Near the edges the fit misses a point that is left out of it by about 1 meV, on average.", "The bands have a gap of 2.17 eV, against a gap of 1.50 eV in r²SCAN with spin–orbit coupling.", "Within 0.3 eV of their bottom, the conduction bands have minima at M (3 valleys) and at L (3 valleys, with one spin, 0.13 eV higher). Valleys with a barrier of under 15 meV between them count as one. Where the coupling parts the spins, a valley that is named for a point may lie beside it. Where two bands cross, the interpolation can make the crossing look like a valley.", "The sums count the calculated bands' states within 1.2 eV of the band edges, with BoltzTraP2's limit on the Fermi function's argument (fd._FD_XMAX) set to 60. For the second set, our script finds the mean squared velocity at each energy in bins of 0.005 meV, on up to eight randomly shifted k-meshes.", "BoltzTraP2 interpolated the bands from 279 k-points that symmetry leaves distinct, and misses further points near the edges by about 2 meV. The crystal's lattice planes lie up to 10.2 Å apart, so each k-point near a band edge was put on a line of 16 across the zone, at right angles to those planes. As a check, the sums were repeated with lines of half as many, and with a Fourier series that is smoother from one line to the next, each time with other random shifts. That changes the given tables of Seebeck coefficients and conductivities by 2% or less, with a coefficient's size taken as at least 86 μV/K and at most 500.", "The highest power factor is sought among the dopings of 10¹⁷ to 10²¹ per cm³ that give the coefficient the carriers' own sign, and leave the Fermi level within 0.5 eV of the gap. At 300, 600 and 900 K it is still rising at one of those limits. At 300 K its coefficient is under 100 μV/K in size, so the carriers' own conduction of heat would leave a poor thermoelectric."]}, "run_times": {"this_property": ["r²SCAN+SOC single point with band energies, 4 runs (8 atoms, 147 k-points): from 10 s (bands at 57 k-points) to 28 s (bands at 117 k-points) on 16 vCPUs, summing to 61 s.", "r²SCAN+SOC single point with band energies, 2 runs (8 atoms, 147 k-points): 12 s (bands at 5 k-points) and 14 s (bands at 14 k-points) on 4 vCPUs (AMD EPYC).", "Gaussian-process model of a hybrid's correction to the bands, 3 runs: 1 to 2 s each on 4 vCPUs (AMD EPYC), summing to 4 s.", "HSE06+SOC single point with band energies, 2 runs (8 atoms, 72 k-points, light settings): 71 s (bands at 28 k-points) and 89 s (bands at 20 k-points) on 16 vCPUs (AMD EPYC).", "BoltzTraP2, band interpolation and Boltzmann transport, 3 runs (8 atoms, 12 bands): from 15 s (203 irreducible k-points) to 17 s (279 irreducible k-points) on 4 vCPUs (AMD EPYC), summing to 48 s.", "BoltzTraP2, band interpolation and search for valleys (8 atoms, 12 bands, 168 irreducible k-points): 5 s on 4 vCPUs (AMD EPYC).", "Together these used 64 vCPU-minutes."]}}